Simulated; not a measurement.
{"formula": "Mg3Ag4", "space_group": "I4/mmm", "property": "relaxed structure and formation energy", "method": {"name": "r²SCAN", "program": "dft", "known_error": "On alloys and other crystals with few anions or none in our tests, it missed measured formation enthalpies by 0.05 eV per atom and volumes by 1.5% on average. Its competing phases and elements may have used one too. Put on one zero, their energies agreed within 0.13 meV per atom in nine of ten, but about one magnetic run in fifty ended in another state."}, "notes": ["A learned potential took the relaxation's first steps, and DFT finished it. No distortion of lower symmetry was looked for, except any that an order of spins or orbitals brings, so the crystal may be unstable against one.", "The hull is built from a list of measured and predicted phases of these elements, in the same method. Most of those were relaxed by a learned potential and then loosely by DFT, which in a few left the potential's cell as it was.", "In our tests the cohesive energies of 22 transition metals missed by 0.4 eV per atom on average, and a compound carries its elements' errors in proportion.", "The states at the Fermi level are averaged over about 0.1 eV.", "A label such as Mg1 counts that element's sites, in the structure's order.", "The formation energy is relative to hcp Mg and fcc Ag.", "Our list of phases has no other structure of this formula, so none was compared."], "values": {"formation_energy_eV_per_atom": -0.179, "energy_above_hull_meV_per_atom": 9, "cohesive_energy_eV_per_atom": 2.55, "band_gap_eV": 0.0, "states_at_fermi_level_per_eV_per_atom": 0.27, "unenhanced_sommerfeld_coefficient_mJ_per_K2_per_mol_of_atoms": 0.64, "density_g_per_cm3": 6.69, "volume_Å3_per_atom": 17.88, "magnetic_order": "none", "dimensions_of_bonding": 3, "is_polar": false, "nearest_neighbours_Å": {"Mg–Ag": 2.83}, "neighbours": {"Mg1": "8 Ag at 2.87 Å and 6 Mg (2 at 3.29 and 4 at 3.32 Å)", "Mg2": "9 Ag (4 at 2.83, 4 at 2.86 and 1 at 3.22 Å) and 5 Mg (1 at 3.29 and 4 at 3.32 Å)", "Ag1": "5 Mg (4 at 2.83 and 1 at 3.22 Å) and 9 Ag (4 at 2.85, 1 at 3.23 and 4 at 3.32 Å)", "Ag2": "8 Mg (4 at 2.86 and 4 at 2.87 Å) and 6 Ag (1 at 3.23, 1 at 3.30 and 4 at 3.32 Å)"}, "lowest_mixture_of_other_formulas": [{"formula": "MgAg", "space_group": "Pm-3m", "share_of_atoms": 0.714, "formation_energy_eV_per_atom": -0.211, "structure_is_from": "the Materials Project"}, {"formula": "MgAg3", "space_group": "Cmcm", "share_of_atoms": 0.286, "formation_energy_eV_per_atom": -0.13, "structure_is_by_analogy": true}], "energy_above_that_mixture_meV_per_atom": 9}, "structure": {"cell": {"a": 3.315, "c": 22.775}, "sites": [["Mg", "2a", 0, 0, 0], ["Mg", "4e", 0, 0, 0.1445], ["Ag", "4e", 0, 0, 0.2857], ["Ag", "4e", 0, 0, 0.4276]], "relaxed_in": "r²SCAN", "before_relaxation": {"source": "a calculated one from the Alexandria database", "space_group": "I4/mmm", "cell": {"a": 3.397, "c": 22.318}, "sites": [["Mg", "2a", 0, 0, 0], ["Mg", "4e", 0, 0, 0.1451], ["Ag", "4e", 0, 0, 0.2861], ["Ag", "4e", 0, 0, 0.4274]]}}, "notes_on_the_results": {"notes": ["The relaxed crystal is itself among the listed phases, one from Alexandria.", "No lower state came from starting with parallel spins."]}, "run_times": {"relaxation_and_ground_state": ["The learned potential PET-MAD, first guess at the structure, which DFT may not use (7 atoms): 17 s on 4 vCPUs (AMD EPYC).", "r²SCAN single point, 5 runs (7 atoms): from 7 s (256 k-points, light settings) to 16 s (675 k-points) on 4 vCPUs (AMD EPYC), summing to 57 s.", "r²SCAN relaxation (7 atoms, 288 k-points, 7 steps): 14 s on 4 vCPUs (AMD EPYC).", "r²SCAN relaxation (7 atoms, 675 k-points, 5 steps): 9 s on 16 vCPUs (AMD EPYC).", "r²SCAN single point with band energies (7 atoms, 400 k-points, bands at 157 k-points): 19 s on 4 vCPUs (AMD EPYC).", "Together these used 9.5 vCPU-minutes."]}}